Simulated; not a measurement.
{"film": "amorphous In–Ga–Zn oxide (In:Ga:Zn = 1:3:6)", "defect": "one added H", "method": "Plane-wave PAW DFT in VASP 6.6.1, with the potentials In_d, Ga_d_GW, Zn, O and H, at 450 eV, in a periodic amorphous cell of about 72 metal atoms, made self-consistent at the one k-point (¼, ¼, ¼). Each run begins with a rough one in PBEsol, which in a charged cell gives a BRMIX warning, as it starts from neutral atoms. Every run is a single point at a structure that r²SCAN relaxed in our DFT code, in a cell that a learned potential had quenched. A defect's structure is a minimum from a search about one site. It needn't be the lowest there, nor its charge the stable one. The cell has one defect for about 100 O, and a uniform background cancels any charge. Its O are matched to the perfect film's by the least movement, which also names any vacant site, and a distance from the defect is from the nearest of that site and its H. r²SCAN and LAK are meta-GGAs, and HSE06 is a screened hybrid. A shift is a core electron's binding energy, as XPS sees it, less its element's mean in the perfect cell. An initial-state shift has no hole, and is that of the depth of r²SCAN's 1s level, for the metals too. A shift with the hole comes from the cost in total energy of taking an electron from one atom's O 1s, In 3d, Ga 2p or Zn 2p shell and out of the cell, while the valence electrons relax, without spin, and the atoms and the other core electrons are held. That cost less the 1s level's depth is set against its mean over eight O, or two atoms of that metal, drawn at random from the perfect cell, and the difference is added to the initial-state shift. A defect's cell is aligned with the perfect one on the levels of the half of the atoms that lie furthest from the defect. The atoms described are any hydroxyl's O, the nearest metal to any H on metal and, where electrons are trapped, the nearby metal or pair of metals whose spheres gain most s electrons in r²SCAN. Beside an H, those must also match the metals that hold the electrons in our DFT code. If that leaves no O or no metal, the most changed one is added, which is that within 4 Å whose 1s level the defect moves most, up or down. In, Ga and Zn count as bonded to O within 2.65, 2.35 and 2.5 Å, and to H within 2.45, 2.2 and 2.25, and H to O within 1.3.", "film's_making": "The film is modelled by 8 cubic, periodic and stoichiometric cells of 154 atoms, with no surface and no hydrogen of their own. A learned potential cooled each from a melt, at 10 K/ps from 1,900 to 700 K, at no pressure. r²SCAN relaxed the cells to zero pressure, though a cube keeps a shear stress of about 1 GPa, and aged them: it put a vacancy (neutral, and +2) or a proton at each O, or a hydride beside each metal atom, relaxed, undid that and relaxed again, and kept any form that was over 0.04 eV lower with no O–O or metal–metal bond. A wider search can still find lower ones. A sputtered or ALD film isn't made so, and its structure may differ.", "known_errors": "An initial-state shift can have the wrong sign beside a defect: in our first 450 or so defects, r²SCAN's hole added 0.4 to 1.0 eV at a hydroxyl, and took 0.3 to 1.0 eV from a metal with trapped electrons, 0.2 ± 0.1 from a hydride's metal and 0.1 ± 0.2 from an O beside a vacancy. Beside a charged defect that was alone, with no free carriers, the shifts would be roughly 0.2 eV higher for each positive charge and lower for each negative one, which can be 100% of them, and that isn't added. The few drawn atoms leave the zero of the shifts with a hole unsure by about 0.04 eV, or 8% of a shift of 0.5 eV. In five defects' cells, a cutoff of 600 eV or four k-points moved r²SCAN's shifts by at most 0.01 eV, or 2% of their mean size. Between gases, such shifts were within about 5% of those of PySCF with all electrons, though each metal had only two or three gases. No larger cell was tried, and no second code has repeated a film.", "lab_check": "Against hydroxyls' measured O 1s shifts in eight crystalline hydroxides and oxyhydroxides, r²SCAN's were 14% (0.16 eV) off on average, mostly too small, which passes our bar of 25%. LAK's and HSE06's were 12% off. In amorphous InGaZnO₄, ZnGa₂O₄ and ZnAl₂O₄, seven separations of O 1s from a metal's line, less the same in that metal's own oxide, were 92% (0.23 eV) off in r²SCAN, which misses that bar, though the sources themselves scatter by 0.1 to 0.3 eV. The shifts of metal–metal bonds in GaSe and InSe had the right sign and were 33% too small, but are too few for a test. No shift at a vacancy or a hydride was checked.", "series": "XPS shifts: added H atoms in amorphous In–Ga–Zn oxide (In:Ga:Zn = 1:3:6)", "cell": {"name": "cell 3, site 132", "atoms_with_no_defect": "In7 Ga21 Zn42 O84", "side_Å": 12.53, "film's_density_g/cm³": 5.44}, "charge": "−1", "hydrogen_is": "a hydroxyl", "atoms_within_4_Å_of_the_defect_or_described_below,_by_their_numbers_in_this_cell,_xyz_in_Å": "H 154: 0.00 0.00 0.00; O 70: 0.32 0.52 0.75; O 132: 0.62 -1.63 -1.42; Zn 60: -1.14 1.15 1.91; Zn 69: 1.00 -1.04 2.12; In 5: 2.35 1.25 0.29; O 94: 2.57 -0.90 0.80; O 77: -2.08 -1.89 -0.64; Ga 10: 1.72 -0.54 -2.36; O 146: -1.65 -0.63 2.43; Zn 40: -1.76 -2.11 1.23; O 78: 0.23 -2.68 1.37; Zn 59: 1.71 -2.58 0.00; O 97: 0.52 0.74 -2.98; Ga 27: -0.82 -2.74 -1.60; O 102: -2.40 1.55 -1.85; O 92: 3.05 0.50 -1.58; In 3: -1.38 3.20 -0.38; Zn 33: -1.41 0.59 -3.18; O 110: 1.82 2.86 -1.22; O 115: 2.33 2.59 1.91", "about_this_form": ["In r²SCAN this form's highest filled level lies over the conduction edge or within 0.3 eV of it, so in a larger cell the band may take its electrons.", "Its H is bonded as at charge +1, and metals nearby trap the two further electrons. Except in Ga-rich films with no In, such forms nearly always lie over their site's form at +1 in HSE06, even with the Fermi level at the conduction edge.", "The film doesn't go back once this defect is undone, so its changes include a lasting rearrangement."], "atoms": [{"line": "O 1s of atom 70", "is": "a hydroxyl's O", "neighbours_(and_how_many_O_each_metal_has)": "Zn at 1.97 Å (4 O), Zn at 2.18 Å (4 O), In at 2.20 Å (6 O); H at 0.974 Å", "from_the_defect_Å": 0.97, "in_the_perfect_film": "Zn at 1.90 Å (4 O), In at 2.07 Å (5 O), In at 2.11 Å (5 O)", "moved_from_there_Å": 1.47, "initial-state_shift_in_r²SCAN_eV": 0.81, "of_which_the_change_from_the_perfect_film_eV": 1.02, "shift_with_the_hole_eV": {"r²SCAN": 1.23, "LAK": 1.31, "HSE06": 1.19}}, {"line": "In 3d of atom 3", "is": "a metal with a share of the trapped electrons", "neighbours": "O at 2.23, 2.26, 2.33 and 2.43 Å; nearest metal Zn at 2.97 Å", "from_the_defect_Å": 3.5, "in_the_perfect_film": "O at 2.07, 2.14, 2.14, 2.18 and 2.22 Å; nearest metal Zn at 3.04 Å", "moved_from_there_Å": 0.22, "s_electrons_gained_in_r²SCAN": 0.26, "initial-state_shift_in_r²SCAN_eV": -0.15, "of_which_the_change_from_the_perfect_film_eV": -0.38, "shift_with_the_hole_eV": {"r²SCAN": -1.02, "LAK": -0.99, "HSE06": -1.18}}], "other_atoms_within_4_Å": {"columns": "the atom (and its neighbours), its distance from the defect in Å, its initial-state shift in r²SCAN, and the change in that from the perfect film, in eV", "rows": ["O 132 (Ga2Zn) 2.25 0.07 0.14", "Zn 60 (4 O) 2.51 -0.02 0.20", "Zn 69 (4 O) 2.56 -0.18 -0.09", "In 5 (6 O, was 5 O) 2.68 0.41 0.21", "O 94 (InZn3, was InZn2) 2.84 -0.68 -0.24", "O 77 (GaZn2) 2.88 -0.09 -0.01", "Ga 10 (4 O) 2.98 -0.14 -0.05", "O 146 (GaZn2, was GaZn3) 3.01 -0.56 -0.70", "Zn 40 (4 O) 3.02 -0.32 -0.11", "O 78 (Zn4) 3.02 -0.24 0.02", "Zn 59 (4 O) 3.10 -0.01 -0.04", "O 97 (Ga2Zn) 3.11 0.31 -0.13", "Ga 27 (4 O) 3.28 0.03 0.08", "O 102 (InZn3) 3.40 -0.47 -0.51", "O 92 (InGaZn2) 3.47 0.05 -0.25", "Zn 33 (4 O) 3.53 -0.01 -0.19", "O 110 (In2Ga) 3.61 0.33 -0.04", "O 115 (InGaZn) 3.97 0.36 0.14"]}, "initial-state_shifts_in_r²SCAN_of_the_cell's_83_O_other_than_a_hydroxyl's": {"mean_change_from_the_perfect_film_of_the_10_within_4_Å_eV": -0.16, "greatest_eV": {"here": 0.96, "at_the_same_sites_in_the_perfect_film": 1.12}, "number_over_+0.8_eV": {"here": 1, "at_the_same_sites_in_the_perfect_film": 1}}, "rough_addition_to_the_shifts_beside_the_defect_if_it_were_alone,_with_no_background_or_free_carriers,_as_a_point_charge_in_the_film's_calculated_static_permittivity_eV": -0.23, "mean_seconds_for_one_hole_on_16_vCPUs,_with_the_last_two_starting_from_r²SCAN's_orbitals": {"the start in PBEsol": 225, "r²SCAN": 330, "LAK": 420, "HSE06": 2306}, "run_times": ["r²SCAN ground state, with core levels and field gradients, in VASP, 2 runs (154 to 155 atoms): 355 to 545 s each on 16 vCPUs (AMD EPYC).", "single points with a core hole in r²SCAN, then LAK, then HSE06, in VASP, 2 runs (155 atoms): 3,227 to 3,339 s each on 16 vCPUs (Intel Xeon).", "LAK ground state, with core levels and field gradients, in VASP (155 atoms): 673 s on 16 vCPUs (Intel Xeon).", "HSE06 ground state, with core levels and field gradients, in VASP (155 atoms): 2,818 s on 16 vCPUs (Intel Xeon)."]}